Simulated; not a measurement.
{"formula": "SrCu6Ga4", "space_group": "P-6m2", "property": "plasma frequency and Fermi velocity", "method": {"name": "r²SCAN", "program": "The DFT code and BoltzTraP2 26.3.1", "known_error": "In our tests on 28 metals, its plasma frequencies missed the measured ones by 13% in the median and were mostly too high, most of all in the magnets Fe and FeSn, at 1.7 and 2.6 times the measured."}, "notes": ["BoltzTraP2 interpolated the bands from 680 irreducible k-points. The sums over the Fermi surface are at 300 K, without spin–orbit coupling. The plasma frequency is Drude's, unscreened. All electrons are taken to have one mean free path λ, which isn't calculated. Correlations that make electrons heavier are left out."], "values": {"plasma_frequency_eV": 5.64, "rms_fermi_velocity_1e5_m_per_s": 7.22, "resistivity_times_mean_free_path_1e-16_ohm_m2": 12.0, "lowest_plasma_frequency_eV": 5.02, "highest_plasma_frequency_eV": 6.71, "resistivity_times_mean_free_path_along_best_axis_1e-16_ohm_m2": 9.09, "resistivity_times_mean_free_path_along_worst_axis_1e-16_ohm_m2": 14.4}, "structure": {"cell": {"a": 6.914, "c": 4.089}, "sites": [["Sr", "1a", 0, 0, 0], ["Cu", "3j", 0.5407, 0.4593, 0], ["Cu", "3k", 0.2119, 0.7881, 0.5], ["Ga", "1c", "1/3", "2/3", 0], ["Ga", "3k", 0.7999, 0.2001, 0.5]], "relaxed_in": "r²SCAN", "starting_structure": "a calculated one from the Alexandria database"}, "ground_state": {"method": "r²SCAN", "program": "dft", "energy_above_hull_meV_per_atom": 86, "magnetic_order": "none"}, "notes_on_the_results": {"notes": ["The plasma frequency is 5.02 eV in the ab plane and 6.71 along c, with a root mean square of 5.64. On their own k-mesh, these sums have 0.36 states per eV and atom at the Fermi level.", "The resistivity times λ is 14.4 × 10⁻¹⁶ Ω m² in the ab plane and 9.09 along c, with a harmonic mean of 12.0."]}, "run_times": {"this_property": ["r²SCAN single point with band energies (11 atoms, 360 k-points, bands at 56 k-points): 42 s on 4 vCPUs (Intel Xeon).", "r²SCAN single point with band energies, 6 runs (11 atoms, 360 k-points): from 9 s (bands at 126 k-points) to 45 s (bands at 320 k-points) on 16 vCPUs, summing to 3.1 min.", "BoltzTraP2, band interpolation and Boltzmann transport, 4 runs (11 atoms, 7 bands): from 16 s (288 irreducible k-points) to 20 s (680 irreducible k-points) on 4 vCPUs (AMD EPYC), summing to 71 s.", "Together these used 57 vCPU-minutes."]}}